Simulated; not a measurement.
{"formula": "AsS", "space_group": "Pbcn", "property": "point defect", "of": {"defect": "Se on S's site", "site": ["S", "8d", 0.1161, 0.0672, 0.666]}, "method": {"name": "HSE06 supercell at one k-point, with the atoms held where r²SCAN+rVV10 left them after a search in PBEsol, and corrected for its size", "program": "VASP 6.6.1, with our DFT code for the band gap and the permittivities, and pydefect 0.10.1 for the correction"}, "notes": ["Charges from +2 to −2 were calculated, in a supercell of 128 atoms whose images lie 12.8 Å apart. There, at one mean-value k-point, away from Γ, VASP relaxed 18 defect structures with PBEsol, and then, with r²SCAN+rVV10, the best at each charge that the defect held. A relaxation stops, often at its first step in the second functional, once it is predicted to gain under 4 meV more in the first or 8 meV in the second, and that gain is counted. One that runs out of steps may have up to 50 meV left. The size correction (after Kumagai and Oba) uses a static permittivity of 8.9 to 16.7 by axis. Of three sites it is on the one that is lowest at a charge of 0, by 0.04 and 0.08 eV in PBEsol. Its other charges were started only there, and on another site its levels may differ. Of the four sites that S has, only three were calculated.", "An electron that might trap itself beside it wasn't sought. Only the nearest neighbours are listed, so longer bonds may be left out."], "caution": "The crystal's structure or ground state is in some doubt; see the notes after the results.", "structure": {"cell": {"a": 7.481, "b": 10.343, "c": 18.463}, "sites": [["As", "8d", 0.1215, 0.1419, 0.202], ["As", "8d", 0.1283, 0.3723, 0.7936], ["As", "8d", 0.13, 0.0904, 0.9069], ["As", "8d", 0.1363, 0.393, 0.0338], ["S", "8d", 0.1124, 0.3903, 0.5431], ["S", "8d", 0.1161, 0.0672, 0.666], ["S", "8d", 0.1339, 0.1153, 0.4487], ["S", "8d", 0.1354, 0.4175, 0.3257]], "relaxed_in": "r²SCAN+rVV10", "starting_structure": "a calculated one from the Open Quantum Materials Database"}, "values": {"host_band_gap_eV": 1.21, "stable_charges": [0], "transition_levels": []}, "ground_state": {"method": "r²SCAN+rVV10", "program": "our DFT code", "energy_above_hull_meV_per_atom": 24, "magnetic_order": "none"}, "notes_on_the_results": {"notes": ["VASP then ran HSE06 on two of the defect's structures and on the perfect cell, with the atoms held. Those are the states that were stable in r²SCAN or might become so, and the hybrid hasn't tested any other charge. The valence-band top is the perfect cell's highest level, moved by r²SCAN's step from its k-point to the true top, and the gap of 1.2 eV is HSE06's by our DFT code.", "The defect is neutral at every Fermi level, with no level found in the gap. No positive state was found to be stable in the gap. No negative state was found to be stable in the gap (though the crossing (0/−2) lies only 0.39 eV inside the conduction band).", "Counting from the valence-band top, the study from r²SCAN+rVV10's energies, in the same gap, has no level in the gap.", "At a charge of 0, it has 2 As at 2.40 to 2.44 Å, where S had 2 As at 2.26 to 2.29 Å.", "The remaining notes are on the crystal's structure and ground state.", "The crystal lies 24 meV per atom above another structure of this formula, a measured one (COD 4102905) in space group P2_1/c, made of separate As₄S₄ molecules.", "At its size, the gap in r²SCAN+rVV10 is typically 20 to 40% too narrow, by our tests, and can be under half the real one."], "on_the_method": {"known_error": "This sort of defect wasn't checked systematically, but donors' levels deeper than 0.1 eV were 0.3 eV from measured ones on average, and anion vacancies' 0.5 eV."}}, "run_times": {"this_property": ["Our DFT code, r²SCAN single point, 2 runs (64 atoms): 16 s (8 k-points) and 33 s (30 k-points) on 16 vCPUs (AMD EPYC).", "Our DFT code, r²SCAN single point with band energies, 5 runs (64 atoms): from 25 s (24 k-points, bands at 4 k-points) to 57 s (24 k-points, bands at 36 k-points) on 16 vCPUs (AMD EPYC), summing to 2.8 min.", "Our DFT code, HSE06 single point with band energies (64 atoms, 4 k-points, bands at 1 k-point): 9.2 min on 32 vCPUs (AMD EPYC).", "Our DFT code, r²SCAN DFPT Γ-point phonons, permittivity and Born charges with their ground state (64 atoms, 30 k-points, further k-points of its own for the field's response): 17 min on 16 vCPUs (AMD EPYC).", "pydefect, finite-size charge corrections, 15 runs: 2 to 4 s each on 4 vCPUs (AMD EPYC), summing to 41 s.", "Its runs, timed or not, include those on the perfect crystal, and the semilocal search for the defect's structures."]}}